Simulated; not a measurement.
{"formula": "Co6Al19", "space_group": "C2/m", "property": "Bader charges", "method": {"name": "r²SCAN, with Bader's analysis of the density", "program": "our DFT code", "known_error": "In our tests on over 100 crystals, our DFT code's and VASP's mean charges of an element differed by 0.01 e in the median, and by about 0.3 e at most, in perchlorates, where our DFT code's match a calculation with all the electrons."}, "notes": ["Sites are numbered by element in the order of the structure's list, and are given only where an element's atoms differ by 0.05 e or more.", "A Bader charge is not an oxidation state: in a salt it's usually smaller, and in an alloy it also counts how the atoms share the space.", "Our own script averages the atoms' charges, and gives any maximum of the density on a bond between two like atoms of a non-metal or metalloid to those atoms.", "Electrons between the atoms, as in an electride, count as an atom's unless the density has a maximum there.", "The remaining notes are on the crystal's structure and ground state.", "r²SCAN puts the magnetic metals Cr, Fe and Co too low in energy beside many of their compounds, so one that has been made can seem unstable, most of all where that element is among its competing phases."], "values": {"mean_charges_e": {"Co": -4.63, "Al": 1.46}, "charges_of_unlike_sites_e": {"Co1": -3.83, "Co2": -4.36, "Co3": -5.16, "Co4": -4.48, "Co5": -4.98, "Al1": 1.58, "Al2": 1.21, "Al3": 1.49, "Al4": 1.55, "Al5": 1.46, "Al6": 1.59, "Al7": 1.69, "Al8": 1.69, "Al9": 1.49, "Al10": 1.52, "Al11": 1.41, "Al12": 1.41, "Al13": 1.39, "Al14": 1.3}, "mean_basin_volumes_Å3": {"Co": 31.0, "Al": 8.8}}, "structure": {"cell": {"a": 15.042, "b": 8.053, "c": 12.328, "beta": 108.42}, "sites": [["Co", "4i", 0.081, 0, 0.3804], ["Co", "4i", 0.091, 0, 0.9842], ["Co", "4i", 0.3919, 0, 0.6319], ["Co", "4i", 0.4002, 0, 0.9836], ["Co", "8j", 0.1749, 0.224, 0.7198], ["Al", "4g", 0, 0.2493, 0], ["Al", "4i", 0.0666, 0, 0.1733], ["Al", "4i", 0.0778, 0, 0.5797], ["Al", "4i", 0.0895, 0, 0.7847], ["Al", "4i", 0.2337, 0, 0.5215], ["Al", "4i", 0.2431, 0, 0.9733], ["Al", "4i", 0.2888, 0, 0.7633], ["Al", "4i", 0.3215, 0, 0.2728], ["Al", "4i", 0.4733, 0, 0.8315], ["Al", "8j", 0.0074, 0.2784, 0.6688], ["Al", "8j", 0.1295, 0.2847, 0.8907], ["Al", "8j", 0.1291, 0.3039, 0.523], ["Al", "8j", 0.1781, 0.2235, 0.3361], ["Al", "8j", 0.1852, 0.2221, 0.1136]], "relaxed_in": "r²SCAN", "starting_structure": "a calculated one from the Materials Project"}, "ground_state": {"method": "r²SCAN", "program": "our DFT code", "energy_above_hull_meV_per_atom": 9, "magnetic_order": "none"}, "run_times": {"this_property": ["Our DFT code, r²SCAN single point with Bader charges (50 atoms, 144 k-points): 2.6 min on 16 vCPUs (AMD EPYC)."]}}